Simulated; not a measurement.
{"formula": "SrCuF6", "space_group": "R-3m", "property": "magnetic ordering temperature, exchange couplings and magnons", "method": {"name": "r²SCAN linear response, with a classical Monte Carlo", "program": "The DFT code and UppASD 6.0.2", "known_error": "Our tests had too few crystals with such spins to give its error, but a weak ferromagnet's temperature can be over ten times too high."}, "notes": ["These values belong to the calculated collinear order, which may well not be the real one, and another order would have others.", "The spins are turned slightly, with all the electrons free to relax, and the energy is mapped on E = −Σ J e·e over pairs of unit vectors, so a positive J favours parallel spins.", "The response is on a k-mesh of 1,024 points, with 92 empty bands and a smearing of 0.1 eV.", "The Curie–Weiss temperature is much rougher than an ordering temperature, and can have the wrong sign where couplings compete.", "The remaining notes are on the crystal's structure and ground state.", "Without a U, r²SCAN can turn an insulating oxide or halide with moments into a metal.", "r²SCAN can give a metal moments that are too large, or that the real one lacks, and can choose the wrong order."], "caution": "Some of these results are doubtful; see the notes after them.", "structure": {"cell": {"a": 7.161, "c": 6.619}, "sites": [["Sr", "3a", 0, 0, 0], ["Cu", "3b", 0, 0, 0.5], ["F", "18h", 0.1162, 0.8838, 0.6681]], "relaxed_in": "r²SCAN", "starting_structure": "a calculated one from the Alexandria database"}, "values": {"curie_temperature_K": null}, "ground_state": {"method": "r²SCAN", "program": "dft", "energy_above_hull_meV_per_atom": 0, "magnetic_order": "ferromagnetic", "kind_of_order_is_decided_in_this_method": false}, "notes_on_the_results": {"notes": ["This response gave KCuF₃ over four times its measured temperature, so for a fluoride with spins on Cu none of the figures below is given as a value.", "An oxide or a halide without a gap is often a false metal, whose couplings can be far from the real crystal's.", "In this calculation it is a metal. Its spins are Cu 1.00 μB, with what they induce around them.", "The chief couplings in meV, each with the first atom's number of such neighbours: Cu–Cu +0.23 (6 at 4.69 Å), +11.8 (6 at 6.05 Å), −0.5 (6 at 7.16 Å).", "All of one atom's couplings add up to: Cu +67.1 meV. The model fades them out between 7 and 14 Å, and each sum is of the faded ones, though the chief couplings are given whole.", "In the model this order is stable against every small turn, so no spiral, canting or other order lies lower.", "In a classical Monte Carlo (UppASD) it orders at 191 K, against 260 K in mean field. Moments this small change their size as they turn, which the model leaves out, so the temperatures may be wrong by a factor of two or more. The Curie–Weiss temperature is +260 K.", "Magnons, by UppASD's linear spin-wave theory without anisotropy: their band is 287 meV wide, and the stiffness D of ħω = Dq² is 695 meV Å², the geometric mean of three principal values that run from 530 to 1200. That is an exchange stiffness A of 2.8 pJ/m. The higher magnons would be broadened by the electrons' spin flips. The model holds these small moments at a fixed size, so its magnons may be far off.", "The remaining notes are on the crystal's structure and ground state.", "The magnetic order is undecided, since the lowest states are too close to rank with confidence.", "The Cu ions lie on a symmetry axis and, by a rough count from the net moment, may have their d level partly filled. Uniform strains that split it led to no clearly lower state, but no run started from a Jahn–Teller distortion that alternates from ion to ion. So r²SCAN could have missed a gap that needs such a distortion, or an order of the orbitals or charges."]}, "run_times": {"this_property": ["r²SCAN single point (8 atoms, 160 k-points, spin-polarised, light settings): 7 s on 4 vCPUs (AMD EPYC).", "r²SCAN single point with exchange couplings (8 atoms, 1,024 k-points, spin-polarised): 3.7 min on 16 vCPUs (AMD EPYC).", "UppASD, classical Heisenberg Monte Carlo temperature scan with the model's ground state and spin waves (1 spin and 50 couplings per cell, supercells of some thousands of spins): 28 s on 16 vCPUs (AMD EPYC).", "Together these used 67 vCPU-minutes."]}}